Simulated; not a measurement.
{"formula": "C7H13O8N", "space_group": "P1", "property": "Bader charges", "method": {"name": "r²SCAN+rVV10, with Bader's analysis of the density", "program": "our DFT code", "known_error": "In our tests on over 100 crystals, our DFT code's and VASP's mean charges of an element differed by 0.01 e in the median, and by about 0.3 e at most, in perchlorates, where our DFT code's match a calculation with all the electrons."}, "notes": ["Sites are numbered by element in the order of the structure's list, and are given only where an element's atoms differ by 0.05 e or more.", "A Bader charge is not an oxidation state: in a salt it's usually smaller, and in an alloy it also counts how the atoms share the space.", "Our own script averages the atoms' charges, and gives any maximum of the density on a bond between two like atoms of a non-metal or metalloid to those atoms.", "The remaining notes are on the crystal's structure and ground state.", "The gap in r²SCAN+rVV10 is typically 20 to 30% too narrow, by our tests."], "structure": {"cell": {"a": 4.902, "b": 6.358, "c": 8.197, "alpha": 77.64, "beta": 80.49, "gamma": 80.97}, "sites": [["C", "1a", 0, 0, 0], ["C", "1a", 0.0432, 0.4085, 0.5846], ["C", "1a", 0.5962, 0.5121, 0.134], ["C", "1a", 0.6592, 0.822, 0.6239], ["C", "1a", 0.7455, 0.1586, 0.0455], ["C", "1a", 0.8473, 0.3512, 0.0927], ["C", "1a", 0.929, 0.8098, 0.5068], ["H", "1a", 0.1012, 0.8272, 0.5694], ["H", "1a", 0.1045, 0.2667, 0.5266], ["H", "1a", 0.1667, 0.6074, 0.3605], ["H", "1a", 0.184, 0.2154, 0.1933], ["H", "1a", 0.209, 0.4347, 0.6478], ["H", "1a", 0.264, 0.6781, 0.0421], ["H", "1a", 0.4483, 0.9902, 0.784], ["H", "1a", 0.5853, 0.9091, 0.1912], ["H", "1a", 0.6439, 0.2192, 0.932], ["H", "1a", 0.8302, 0.5783, 0.3876], ["H", "1a", 0.8522, 0.3884, 0.6713], ["H", "1a", 0.9113, 0.9422, 0.3976], ["H", "1a", 0.9712, 0.4318, -0.0208], ["O", "1a", 0.0087, 0.8077, 0.0836], ["O", "1a", 0.1794, 0.0763, 0.8859], ["O", "1a", 0.4473, 0.5727, 0.0116], ["O", "1a", 0.4848, 0.7019, 0.6327], ["O", "1a", 0.5399, 0.5753, 0.2696], ["O", "1a", 0.5521, 0.066, 0.1803], ["O", "1a", 0.6365, 0.9775, 0.7096], ["O", "1a", 1.0005, 0.2889, 0.2297], ["N", "1a", 0.9898, 0.6004, 0.4484]], "relaxed_in": "r²SCAN+rVV10", "starting_structure": "a measured one from the Crystallography Open Database"}, "values": {"mean_charges_e": {"C": 0.97, "H": 0.33, "O": -1.24, "N": -1.12}, "charges_of_unlike_sites_e": {"C1": 1.75, "C2": 0.26, "C3": 1.71, "C4": 1.72, "C5": 0.5, "C6": 0.57, "C7": 0.25, "H1": 0.14, "H2": 0.07, "H3": 0.5, "H4": 0.62, "H5": 0.1, "H6": 0.66, "H7": 0.67, "H8": 0.61, "H9": 0.08, "H10": 0.51, "H11": 0.08, "H12": 0.13, "H13": 0.09, "O1": -1.27, "O2": -1.28, "O3": -1.25, "O4": -1.25, "O5": -1.26, "O6": -1.17, "O7": -1.24, "O8": -1.18}, "mean_basin_volumes_Å3": {"C": 6.3, "H": 4.1, "O": 16.4, "N": 10.0}}, "ground_state": {"method": "r²SCAN+rVV10", "program": "our DFT code", "energy_above_hull_meV_per_atom": 149, "magnetic_order": "none"}, "notes_on_the_results": {"notes": ["The basins leave out 2% of the cell, where the density is under 0.001 electrons per bohr³."]}, "run_times": {"this_property": ["Our DFT code, r²SCAN+rVV10 single point with Bader charges (29 atoms, 168 k-points): 23 s on 16 vCPUs (AMD EPYC)."]}}